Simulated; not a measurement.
{"formula": "SnSO4", "space_group": "P-1", "property": "effective masses", "method": {"name": "r²SCAN+rVV10 without spin–orbit coupling or phonons, as the bare bands' conductivity masses, averaged over each edge's carriers at 300 K", "program": "The DFT code and BoltzTraP2 26.3.1", "known_error": "In our tests against HSE06 with spin–orbit coupling, r²SCAN's mean masses were 8% off for the electrons of 12 semiconductors and 13% off for the holes of nine, which were mostly too light."}, "notes": ["A carrier's mass is the harmonic mean over directions.", "The distance to the next band is the least at one k-point, among the states within 0.1 eV of the edge.", "Spin–orbit coupling on its heavy atoms can change the masses markedly.", "Coordinates of k are in the reciprocal axes of the conventional cell.", "The remaining notes are on the crystal's structure and ground state.", "The gap in r²SCAN+rVV10 is typically 20 to 30% too narrow, by our tests."], "values": {"electron_mass_mₑ": 0.76, "electron_masses_by_direction_mₑ": {"at 18° from the normal to the ac plane": 0.51, "at 6° from [10−1]": 0.78, "at 23° from [1−11]": 1.4}, "electron_mass_within_layers_mₑ": 0.7, "electron_density_of_states_mass_mₑ": 1.2, "effective_density_of_conduction_states_at_300_K_per_cm3": 3.5e+19, "conduction_bottom_at": "near k = (0.02, −0.37, 0.43)", "distance_to_the_next_conduction_band_eV": 0.19, "hole_mass_mₑ": 1.2, "hole_masses_by_direction_mₑ": {"at 17° from the normal to the ab plane": 0.7, "at 19° from [110]": 1.6, "at 24° from [1−10]": 1.9}, "hole_mass_within_layers_mₑ": 1.6, "hole_density_of_states_mass_mₑ": 1.3, "effective_density_of_valence_states_at_300_K_per_cm3": 3.6e+19, "valence_top_at": "zone-boundary point k = (0, 0.5, −0.5)", "distance_to_the_next_valence_band_eV": 0.94}, "structure": {"cell": {"a": 4.79, "b": 4.966, "c": 7.246, "alpha": 96.71, "beta": 100.67, "gamma": 88.03}, "sites": [["Sn", "2i", 0.2298, 0.6949, 0.6991], ["S", "2i", 0.257, 0.8122, 0.191], ["O", "2i", 0.0346, 0.1766, 0.7708], ["O", "2i", 0.2642, 0.6764, 0.9999], ["O", "2i", 0.359, 0.0962, 0.2096], ["O", "2i", 0.4431, 0.6576, 0.3305]], "relaxed_in": "r²SCAN+rVV10", "starting_structure": "a calculated one from the Materials Project"}, "ground_state": {"method": "r²SCAN+rVV10", "program": "dft", "energy_above_hull_meV_per_atom": 72, "magnetic_order": "none"}, "notes_on_the_results": {"notes": ["The remaining notes are on the crystal's structure and ground state.", "The crystal's relaxation began in space group P-1 with 24 atoms in the primitive cell, and ended within 0.03 Å of a smaller cell in that group.", "Another structure of this formula, a measured one (COD 2106908) in space group Pnma, lies 18 meV per atom below the crystal."]}, "run_times": {"this_property": ["r²SCAN+rVV10 single point with band energies, 5 runs (12 atoms, 60 k-points): from 9 s (bands at 176 k-points) to 11 s (bands at 320 k-points) on 16 vCPUs (AMD EPYC), summing to 51 s.", "r²SCAN+rVV10 single point with band energies (12 atoms, 60 k-points, bands at 1 k-point): 21 s on 4 vCPUs (Intel Xeon).", "BoltzTraP2, band interpolation and Boltzmann transport (12 atoms, 3 bands, 668 irreducible k-points): 16 s on 4 vCPUs (AMD EPYC).", "Together these used 16 vCPU-minutes."]}}